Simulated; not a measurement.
{"formula": "KNO2", "space_group": "Cm", "property": "second-order optical susceptibility", "method": {"name": "r²SCAN perturbation theory to third order, for the electrons at low frequency with the ions held", "program": "The DFT code, with our own scripts for the figures over directions", "known_error": "In our tests on 17 crystals with gaps over 1.5 eV in r²SCAN, a main entry was typically 15% from the one measured with infrared light and at worst 3 times it, in NaNO₂, and small entries were far rougher."}, "notes": ["The response has local fields but no excitons, and keeps r²SCAN's own gap, which is about 3.0 eV on its k-mesh, though a mesh can miss the band edges.", "d is half of χ⁽²⁾, in Voigt's notation with x along a, y along b and z normal to both. Symmetry, and Kleinman's at low frequency, gives the entries that aren't listed, and all change sign in the inverted crystal.", "A powder's d is Kurtz and Perry's root mean square over orientations, which ignores phase matching. The largest d is a size, without its sign.", "Miller's ratio is the powder's d over the cube of the mean linear susceptibility.", "The remaining notes are on the crystal's structure and ground state.", "The gap in r²SCAN is typically 20 to 30% too narrow, by our tests."], "values": {"powder_d_pm_per_V": 0.73, "largest_d_with_pump_and_harmonic_polarised_alike_pm_per_V": 1.16, "light_polarised_for_that_d": "at θ = 32° from z and φ = 0° from x", "d_pm_per_V": {"d33": -0.75, "d12": 0.72, "d32": 0.67, "d31": -0.4, "d13": -0.37, "d11": 0.01}, "refractive_indices_for_light_polarised": {"at θ = 56° from z and φ = 180° from x": 1.331, "at θ = 34° from z and φ = 0° from x": 1.406, "along b": 1.55}, "miller_ratio_pm_per_V": 0.632}, "measured": ["Measured on KNO2 (R-3m): refractive index 1.466 (at 589 nm, in the basal plane)."], "structure": {"cell": {"a": 6.912, "b": 5.713, "c": 4.098, "beta": 116.6}, "sites": [["K", "2a", 0, 0, 0], ["N", "2a", 0.479, 0, 0.4173], ["O", "4b", 0.0757, 0.3143, 0.566]], "relaxed_in": "r²SCAN", "starting_structure": "a calculated one from the Materials Project"}, "ground_state": {"method": "r²SCAN", "program": "dft", "energy_above_hull_meV_per_atom": 16, "magnetic_order": "none"}, "run_times": {"this_property": ["r²SCAN DFPT Raman tensors and χ⁽²⁾ with their ground state (4 atoms, 4×4×4 k-mesh, 5×5×5 k-mesh for the density and further k-points of its own for the field's response): 16 s on 16 vCPUs (Intel Xeon)."]}}